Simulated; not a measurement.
{"formula": "Mn2Pd3", "space_group": "I4/mmm", "property": "magnetocrystalline anisotropy and orbital moments", "method": {"name": "r²SCAN with spin–orbit coupling, in the projected form, by second variation, summed by tetrahedra", "program": "dft", "known_error": "On 20 ferromagnetic metals in our tests, given their measured structures and orders, it had the measured easy direction for 16 and the anisotropy constant within a factor of two for 10, but another order can reverse its sign. r²SCAN has no unique form for spins that can tilt. On 60 random magnets with small cells, in the DFT code but with smearing, older PAW data and coarser k-meshes, the spin–orbit part in its multicollinear form, which we trust less, differed from the projected form's by a median of 21%, and had the other sign for 6. In the projected form, second variation came within 10% of self-consistent runs for 56 of the 58 of those that had both."}, "notes": ["In the calculated order, spins are opposed in all of the Mn–Mn pairs at 2.85 Å and in none at 3.65 Å. The real crystal's pattern can be another.", "The anisotropy is for 0 K, and includes the dipolar energy. We haven't tested the orbital moments against measurements.", "The remaining notes are on the crystal's structure and ground state.", "r²SCAN can give a metal moments that are too large, or that the real one lacks, and can choose the wrong order.", "r²SCAN's large moments on Mn made several metals' volumes over 5% too large in our tests."], "structure": {"cell": {"a": 2.85, "c": 18.179}, "sites": [["Mn", "4e", 0, 0, 0.3997], ["Pd", "2a", 0, 0, 0], ["Pd", "4e", 0, 0, 0.1953]], "relaxed_in": "r²SCAN", "starting_structure": "a calculated one from the Alexandria database"}, "values": {"anisotropy_constant_MJ_per_m3": -0.75, "anisotropy_energy_meV_per_magnetic_atom": -0.17, "easy_plane_at_right_angles_to": "c", "direction_is_clear_of_the_k_point_error": true, "orbital_moments_μB": {"spins along c": {"Mn": 0.013}, "spins along [110]": {"Mn": 0.013}}}, "ground_state": {"method": "r²SCAN", "program": "dft", "energy_above_hull_meV_per_atom": 18, "magnetic_order": "antiferromagnetic"}, "notes_on_the_results": {"notes": ["Spin–orbit coupling is added to the collinear state by second variation. In r²SCAN the spin moments within atomic spheres are Mn ±4.09 μB.", "The spins lie in the plane at right angles to c. Along c they cost 0.173 meV per magnetic atom more, so K = −0.75 MJ/m³, to within about 0.02 from the k-points and how they are summed. The order has less symmetry than the crystal, and this is for the domain whose spins are reversed by the shortest step along [1 −1 1] and kept by that along [111].", "In meV per magnetic atom, the energy along [110] less that along c is made of −0.268 from spin–orbit coupling in second variation with smearing, −0.002 from removing the smearing and +0.097 from the dipolar fields between the atoms (without a sample's shape). Half the change in each element's spin–orbit energy is Mn −0.127, Pd −0.135. That splits what two elements cause together equally between them, and would add up to the first part if second order were exact.", "Orbital moments are means over a site's atoms, projected on orthogonalised (Löwdin) atomic orbitals, in second variation, and positive where parallel to the atom's spin.", "The dipolar part is summed over the spin density of the run without spin–orbit coupling. It leaves out each atom's field on itself, taking an atom to be all the points that lie nearest to it.", "In its projected form, r²SCAN sees the spin density only along the direction that is being tested, so a tilt of the spins away from that direction has no exchange field.", "The finest k-mesh has 1,920 points. The directions' energies are summed on it by tetrahedra, which have no smearing but converge more slowly with the k-mesh. The density, the spin and orbital moments and the elements' shares have a Gaussian smearing of 0.1 eV. The PAW data and the cutoff, of 528 eV, are the defaults of the DFT code."]}, "run_times": {"this_property": ["r²SCAN single point (10 atoms, 240 k-points, spin-polarised): 48 s on 4 vCPUs (Intel Xeon).", "NumPy and SciPy, dipolar sum over the spin density: 10 s on 4 vCPUs (Intel Xeon).", "r²SCAN single point with force-theorem magnetic anisotropy, continued from the converged state (10 atoms, 240 k-points, 1,920-point k-mesh for the non-self-consistent bands, spin-polarised): 13 min on 4 vCPUs (Intel Xeon).", "Together these used 54 vCPU-minutes."]}}